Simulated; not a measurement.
{"formula": "ZrTi2O6", "space_group": "Cm", "property": "lattice thermal conductivity", "of": {"temperature_K": 300}, "method": {"name": "the phonons' Boltzmann equation with three-phonon, four-phonon and isotope scattering, and wave-like tunnelling between branches, on forces from r²SCAN", "program": "The DFT code, phono3py 4.13 and FourPhonon 1.3, with our own scripts for the force constants", "known_error": "In our test of r²SCAN near 300 K on 7 crystals with such strongly damped phonons, it was typically a factor of 1.4 from the measured value, and mostly too low."}, "notes": ["The crystal is taken as perfectly ordered, and any mixing of its elements on one kind of site, as in a solid solution, would usually lower the conductivity, and greatly if their masses differ widely.", "The conductivity is a mean over directions, for the perfect lattice as it is at 0 K, whether or not that survives to this temperature.", "The force constants were fitted to the forces in 158 randomly displaced supercells, with Born charges found by perturbation theory with r²SCAN.", "The strongest bonds set the cubic forces' share, which says little of a loosely held atom.", "The carriers' medians are weighted by the heat that each mode carries, and that of the free path needn't be the product of the other two. These medians follow whichever modes still carry the heat, so more scattering can raise them.", "Branches are counted from the lowest at each wavevector.", "The phonons' mesh has 1,050 wavevectors, and a listed mode's share of the heat is that of all its equivalent wavevectors together. The modes nearest Γ also stand for the longer waves that the mesh misses, so their shares, and those of the lowest frequencies, depend on the mesh.", "Tunnelling between branches is in the conductivity, and is left out of the shares of the heat and of the medians.", "The grains' walls are taken to scatter every phonon. The values by axis within one grain have the bulk crystal's tunnelling.", "An element's sites are numbered in the order in which the structure lists them.", "Wavevectors q are in the reciprocal axes of the conventional cell.", "The remaining notes are on the crystal's structure and ground state.", "In a wide-gap oxide of Ti, V, Nb, Ta, Mo or W, the gap in r²SCAN is typically 0 to 15% below the measured edge of absorption, by our tests."], "caution": "Some of these results are doubtful; see the notes after them.", "values": {"conductivity_W_per_m_K": 2.4, "conductivity_by_axis_W_per_m_K": {"a": 2.5, "b": 2.9, "c": 2.0}, "principal_conductivities_W_per_m_K": [1.9, 2.5, 2.9], "isotopically_pure_conductivity_W_per_m_K": 2.4, "conductivity_in_100_nm_grains_W_per_m_K": 2.2, "conductivity_by_axis_within_one_100_nm_grain_W_per_m_K": {"a": 2.0, "b": 2.8, "c": 1.7}, "frequency_below_which_heat_is_carried_in_100_nm_grains_cm-1": {"50%": 102, "90%": 440}, "percent_of_heat_by_the_lowest_three_branches_in_100_nm_grains": 54, "lattice_thermal_diffusivity_mm2_per_s": 0.91, "isochoric_heat_capacity_MJ_per_m3_K": 2.66, "heat_carriers": {"median_free_path_nm": 4.3, "median_speed_km_per_s": 3.5, "median_lifetime_ps": 1.3, "percent_of_heat_capacity_that_carries_half_the_heat": 1.1}, "frequency_below_which_heat_is_carried_cm-1": {"50%": 78, "90%": 410}, "percent_of_heat_by_frequency_cm-1": {"0 to 100": 57, "100 to 200": 12, "200 to 300": 9, "300 to 400": 10, "400 to 500": 5, "500 to 600": 2, "over 600": 4}, "percent_of_heat_by_branch": {"1": 12, "2": 30, "3": 20, "4": 3, "5": 4, "6": 2, "7 to 27": 30}, "modes_that_carry_the_most_heat": [{"branch": 2, "at": "q = (1/5, 0, −1/7)", "equivalent_wavevectors": 2, "frequency_cm-1": 36, "speed_km_per_s": 4.9, "lifetime_ps": 33, "percent_of_heat": 7.2}, {"branch": 3, "at": "q = (1/5, 0, −1/7)", "equivalent_wavevectors": 2, "frequency_cm-1": 65, "speed_km_per_s": 7.3, "lifetime_ps": 7.0, "percent_of_heat": 3.5}, {"branch": 3, "at": "q = (1/5, 0, 0)", "equivalent_wavevectors": 2, "frequency_cm-1": 64, "speed_km_per_s": 7.9, "lifetime_ps": 6.0, "percent_of_heat": 3.3}, {"branch": 3, "at": "q = (0, 0, 1/7)", "equivalent_wavevectors": 2, "frequency_cm-1": 62, "speed_km_per_s": 7.4, "lifetime_ps": 6.0, "percent_of_heat": 3.0}, {"branch": 3, "at": "q = (1/5, 1/15, −1/7)", "equivalent_wavevectors": 4, "frequency_cm-1": 76, "speed_km_per_s": 6.4, "lifetime_ps": 3.4, "percent_of_heat": 2.0}, {"branch": 2, "at": "q = (0, 0, 1/7)", "equivalent_wavevectors": 2, "frequency_cm-1": 36, "speed_km_per_s": 5.3, "lifetime_ps": 7.3, "percent_of_heat": 1.9}, {"branch": 3, "at": "q = (0, 1/15, 0)", "equivalent_wavevectors": 2, "frequency_cm-1": 51, "speed_km_per_s": 7.6, "lifetime_ps": 4.6, "percent_of_heat": 1.9}, {"branch": 2, "at": "q = (1/5, 0, 0)", "equivalent_wavevectors": 2, "frequency_cm-1": 28, "speed_km_per_s": 3.5, "lifetime_ps": 17, "percent_of_heat": 1.8}], "heat_capacity_weighted_anharmonic_linewidth_percent_of_frequency": 6.9, "cubic_forces_at_classical_thermal_displacements_percent_of_harmonic": 14, "four_phonon_percent_of_heat_carrying_phonons_scattering": 11, "tunnelling_percent_of_conductivity": 33}, "structure": {"cell": {"a": 9.819, "b": 3.653, "c": 6.625, "beta": 118.86}, "sites": [["Zr", "2a", 0, 0, 0], ["Ti", "2a", 0.1547, 0, 0.6007], ["Ti", "2a", 0.7991, 0, 0.3573], ["O", "2a", 0.2382, 0, 0.3471], ["O", "2a", 0.3344, 0, 0.8723], ["O", "2a", 0.6215, 0, 0.0568], ["O", "2a", 0.6812, 0, 0.5496], ["O", "2a", 0.9464, 0, 0.2632], ["O", "2a", 0.9913, 0, 0.6725]], "relaxed_in": "r²SCAN", "starting_structure": "a calculated one from the Alexandria database"}, "ground_state": {"method": "r²SCAN", "program": "dft", "energy_above_hull_meV_per_atom": 45, "magnetic_order": "none"}, "notes_on_the_results": {"notes": ["The direction of the lowest principal value lies 2° from the normal to a and b.", "The conductivity would be 9% higher without four-phonon scattering, and unchanged in the relaxation-time approximation.", "Our own correction for the longest sound waves, which phono3py's mesh samples poorly, gives 10% of the conductivity.", "Tunnelling isn't calculated again for the mean values without four-phonon scattering, with one isotope of each element and in grains, but is held at 0.80 W/(m K).", "By the fitted force constants, the lowest optical mode at Γ is 103 cm⁻¹, moving the atoms mostly along b, with 61% of its kinetic energy on Zr, 20% on O and 19% on Ti (15% on Ti1); and the lowest mode of the waves that double the cell, at the zone-boundary point q = (1, 0, 0), is 59 cm⁻¹, moving the atoms mostly along b, with 71% of its kinetic energy on Zr, 17% on Ti (11% on Ti2) and 11% on O.", "At 300 K its phonons are strongly damped. Heat then also shifts their frequencies, which is left out, and can change the value by a third or more.", "A separate calculation of its harmonic spectrum, by frozen waves, found no imaginary mode at its own wavevectors.", "The remaining notes are on the crystal's structure and ground state.", "Another structure of this formula, one from the Materials Project in space group P1, lies 12 meV per atom below the crystal."]}, "run_times": {"this_property": ["Drawing of randomly displaced supercells: 2 s on 4 vCPUs (AMD EPYC).", "r²SCAN single point, 152 runs: from 7 s (27 atoms, 8 k-points) to 23 s (45 atoms, 8 k-points) on 4 vCPUs (AMD EPYC), summing to 39 min.", "r²SCAN single point, 10 runs (45 atoms): from 8 s to 16 s (both of those: 12 k-points) on 16 vCPUs, summing to 1.7 min.", "r²SCAN DFPT permittivity and Born charges with their ground state (9 atoms, 108 k-points, further k-points of its own for the field's response): 9 s on 16 vCPUs (AMD EPYC).", "phono3py and FourPhonon, phonon Boltzmann transport with three-phonon scattering and randomly sampled four-phonon processes, after a fit of force constants to given forces (9 atoms, 1,050 three-phonon q-points): 5.2 min on 16 vCPUs (AMD EPYC).", "Together these used 4.5 vCPU-hours."]}}